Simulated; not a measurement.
{"formula": "Ni2HfGa", "space_group": "P6_3/mmc", "property": "electric field gradients and quadrupole couplings", "method": {"name": "r²SCAN", "program": "our DFT code", "known_error": "In our tests on 74 crystals, 83 quadrupole couplings of various elements lay typically 10% from the measured ones, and within 25% four times in five, though small ones can be far off."}, "notes": ["The gradients are for atoms at rest. Vzz is the tensor's principal value of largest size. A coupling is the size of eQVzz/h, for the isotope's tabulated quadrupole moment Q (Stone, IAEA, INDC(NDS)-0833, 2021).", "Spin–orbit coupling is left out, which can move the gradients at and beside Hf. In our tests it moved some heavy elements' by next to nothing, and Bi's in Bi₂Se₃ by over half.", "The gradient at Ni is less sure than the known error says. In our repeats of gradients over 0.3 × 10²¹ V/m² that passed our other checks, our DFT code's and VASP's sizes differed by over a quarter at 17 of 48 sites of Ni and 12 of 44 of Ir, against 4% of all others."], "caution": "Some of these results are doubtful; see the notes after them.", "structure": {"cell": {"a": 4.038, "c": 7.996}, "sites": [["Ni", "4f", "1/3", "2/3", 0.5853], ["Hf", "2c", "1/3", "2/3", 0.25], ["Ga", "2a", 0, 0, 0]], "relaxed_in": "r²SCAN", "starting_structure": "a calculated one from the Alexandria database"}, "values": {"sites": {"Ni": {"Vzz_1e21_V_per_m2": -3.72, "asymmetry": 0.0, "isotope": "61Ni", "quadrupole_coupling_size_MHz": 14.6, "highest_NQR_line_MHz": 7.28}, "Hf": {"Vzz_1e21_V_per_m2": -14.6, "asymmetry": 0.0, "isotope": "177Hf", "quadrupole_coupling_size_MHz": 1190, "highest_NQR_line_MHz": 255}, "Ga": {"Vzz_1e21_V_per_m2": 11.3, "asymmetry": 0.0, "Vzz_axis": "along c", "isotope": "69Ga", "quadrupole_coupling_size_MHz": 46.6, "highest_NQR_line_MHz": 23.3}}}, "ground_state": {"method": "r²SCAN", "program": "our DFT code", "energy_above_hull_meV_per_atom": 0, "magnetic_order": "none"}, "notes_on_the_results": {"notes": ["By Löwdin's projections, Ga's p orbital along the axis of Vzz holds 0.81 electrons, and the two across it 0.98 each on average. These counts move charge from anions to cations, so they compare only between sites with like neighbours, and to about 0.03 electron. In our tests an imbalance of under 0.2 electron followed the gradient poorly.", "At Ni and Hf, a coarser mesh of k-points may change the gradient by up to a quarter, or by 0.04 × 10²¹ V/m² where it is small."]}, "run_times": {"this_property": ["Our DFT code, r²SCAN single point with electric field gradients (8 atoms, 4,400 k-points): 19 s on 16 vCPUs (AMD EPYC).", "Our DFT code, r²SCAN single point with electric field gradients (8 atoms, 2,048 k-points): 38 s on 4 vCPUs (AMD EPYC).", "Our DFT code, r²SCAN single point (8 atoms, 1,008 k-points): 24 s on 4 vCPUs (AMD EPYC).", "Together these used 9.2 vCPU-minutes."]}}